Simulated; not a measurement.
{"material": "amorphous SiO₂/largely crystalline HfO₂ with an oxide layer of 75% Ca and 25% P", "family": "dipole layers between amorphous silica and largely crystalline hafnia", "design": {"dopant": "P", "codopant": "Ca", "share": 75}, "added_cations_1e14_per_cm2": {"Ca": 5.44, "P": 1.81}, "method": "Learned potentials made this structure. NEP89 quenched the two films, and PET-MAD relaxed them, and then, with every mass set to 25 u, melted the middle of the stack at 5000 K, held it at 3200 K for 4.5 ps, cooled it to 1400 K in 9 ps and then to 100 K, and relaxed it. r²SCAN at 500 eV (PAW, Γ point, dipole correction) then relaxed it for up to 12 steps, towards 0.12 eV/Å. Atoms tagged 0 stayed where the potentials put them, and those tagged 2 moved as one body. The undoped stacks' and crystalline oxides' values were calculated beforehand in the DFT code, with the same PAW files. A threshold shift is the vacuum step of a blank, which is the same stack with a layer of HfO₂, less this stack's. In trials with P alone, no chain of bonds joined the silica to the hafnia in 3 of 16 cells. The shift of such a cell is that of two separate faces with the oxide between them, and not of a bonded gate stack.", "check_against_measurements": "This method missed its check: for six elements, differences between mean shifts were 0.32 V off, where 0.25 was allowed and predicting no change gives 0.44. That supports a large change's direction, and not its size. The other quantities are unchecked. No measured shift was compared for Ca. No measured shift was compared for P.", "limits": "There is no silicon channel, gate metal or fixed charge, and the layer was put at the interface by hand. The potentials have no explicit long-range electrostatics. PET-MAD's energies favour large dipoles more than r²SCAN's do, so it probably exaggerates differences between layers. The slab's free faces can set its gap. The melt's height is fixed by an assumed volume for each oxide, which the added thickness mostly repeats.", "note": "This is one small glass. Its step scatters from glass to glass by 0.6 to 1.2 V, depending on the layer, so only the mean of many is a prediction. A state's shares are as the DFT code divides it among the atoms, and another division would give other shares.", "zero_of_the_shifts": "The blank only adds HfO₂ to HfO₂, which should shift nothing, yet its vacuum step lies 0.26 ± 0.05 V from that of the stack with no layer, for an unknown cause. So the zero of these shifts is unsure by about that much, and those from the blank were mostly more negative than the measured ones.", "threshold_shift_of_all_cells_V": {"mean": -0.69, "standard_error": 0.088, "cells": 128, "mean_from_the_stack_with_no_layer": -0.425}, "r2SCAN": {"vacuum_step_hafnia_less_silica_eV": -2.34, "slab_gap_eV": 3.725, "highest_filled_state_shares": {"O": 0.94, "Si": 0.04, "Hf": 0.0, "P": 0.0, "Ca": 0.02}, "lowest_empty_state_shares": {"O": 0.4, "Si": 0.0, "Hf": 0.6, "P": 0.0, "Ca": 0.0}, "threshold_shift_V": 0.918, "largest_force_left_eV_per_angstrom": 0.185, "dopants": {"Ca": {"effective_coordination_number": 4.75, "oxygen_bond_angstrom": 2.341, "share_of_its_oxygens_on_Si": 0.52, "share_of_its_oxygens_on_Hf": 0.57}, "P": {"effective_coordination_number": 3.88, "oxygen_bond_angstrom": 1.538, "share_of_its_oxygens_on_Si": 0.12, "share_of_its_oxygens_on_Hf": 0.62}}, "Si_O_Si_bridges": 42, "oxygens_on_one_Si": 12, "O_O_bonds": 0}, "structure_from_the_learned_potentials": {"cell_angstrom": [10.5, 10.5, 29.0], "elements": "O O Si O O O O O O Si Si O Si Si Si O O O Si O O O Si O O O Si Si O O Si O O O Si O Si O O Si O O O O O Si O Si O Si Si O O Si Si Si O O O O O Si O O O O Si Si O O O O Hf Hf O Hf O O Hf O Hf O O Hf Hf O Hf O Hf O O O O O O Hf O O O O O Hf O Hf O O Hf Hf O O Hf O O O O O O O O O Hf O O O O Hf O O Hf Hf Hf O O Hf O Hf Hf O O O O O Hf O P P O O Ca O Ca O O O O Ca O O O Ca Ca Ca O", "tags": "1000010001111101010001000001111010010001110111011001110010010001001010101112121211112221212222111111221111212121222121221211221211112222222211221111111111111111111", "positions_angstrom": [[5.284, 4.486, 10.113], [2.27, 1.735, 8.334], [4.449, 5.534, 6.137], [8.019, 7.15, 5.144], [8.524, 3.012, 6.369], [0.459, 4.631, 10.453], [5.318, 6.712, 5.396], [0.569, 9.319, 8.584], [6.514, 10.289, 7.634], [2.806, 0.738, 9.547], [0.632, 7.668, 11.99], [5.767, 8.512, 9.591], [0.4, 2.36, 14.358], [1.638, 0.22, 12.302], [6.81, 8.898, 8.452], [9.624, 3.205, 13.905], [5.598, 1.404, 5.771], [8.326, 9.056, 9.079], [6.651, 0.181, 6.036], [6.735, 7.722, 7.342], [9.37, 0.597, 7.788], [3.216, 0.439, 12.766], [8.494, 4.187, 7.481], [1.124, 5.967, 8.26], [9.398, 8.479, 6.835], [2.342, 7.92, 7.113], [1.857, 1.486, 6.746], [9.399, 4.09, 10.114], [4.187, 0.98, 10.373], [4.614, 6.808, 11.354], [6.681, 1.635, 18.761], [7.057, 4.287, 8.182], [3.847, 4.388, 12.368], [2.818, 5.676, 6.043], [5.484, 4.293, 8.526], [1.824, 3.29, 14.3], [4.62, 2.615, 6.269], [8.17, 0.663, 5.6], [8.886, 5.684, 7.065], [5.67, 8.026, 11.134], [1.101, 9.193, 12.328], [7.089, 7.453, 11.596], [1.88, 10.378, 6.515], [8.039, 5.383, 13.037], [8.874, 2.945, 11.031], [1.362, 5.849, 9.814], [4.791, 5.529, 7.732], [4.206, 5.256, 11.076], [5.151, 9.367, 11.895], [1.972, 9.331, 7.748], [1.638, 6.504, 6.793], [8.595, 5.531, 10.412], [0.737, 1.136, 13.305], [8.306, 6.384, 11.815], [9.27, 1.555, 6.465], [6.573, 7.714, 5.722], [1.05, 7.286, 10.46], [0.367, 1.914, 6.188], [4.869, 4.063, 5.537], [5.623, 1.471, 12.552], [4.868, 2.918, 7.871], [9.285, 6.987, 6.183], [3.149, 9.836, 8.74], [9.547, 7.421, 12.134], [9.59, 3.572, 8.509], [6.321, 9.27, 5.25], [4.65, 0.421, 11.862], [9.541, 9.507, 8.091], [1.65, 0.707, 10.726], [3.066, 2.214, 5.949], [2.826, 5.339, 10.207], [0.346, 6.641, 5.791], [4.947, 4.382, 19.818], [8.702, 4.306, 19.659], [0.147, 8.125, 19.503], [3.221, 0.646, 22.319], [6.709, 8.575, 19.629], [8.471, 9.738, 21.84], [4.855, 9.536, 19.576], [6.72, 7.333, 23.853], [1.764, 3.956, 16.353], [3.315, 5.688, 20.256], [10.256, 3.028, 19.94], [5.088, 4.588, 16.176], [10.22, 5.894, 22.33], [3.217, 4.52, 23.804], [8.474, 3.229, 23.426], [0.466, 5.553, 15.987], [4.972, 8.481, 23.424], [8.522, 7.281, 18.554], [1.472, 7.01, 22.038], [4.969, 1.765, 22.033], [4.971, 7.012, 22.035], [3.219, 9.77, 23.787], [8.704, 0.399, 15.806], [8.76, 8.976, 19.791], [3.347, 5.361, 15.644], [3.7, 2.99, 16.626], [6.412, 0.654, 20.03], [1.712, 5.336, 18.209], [10.219, 7.332, 23.853], [3.221, 5.893, 22.33], [10.211, 0.136, 20.199], [1.42, 4.048, 19.802], [9.171, 4.876, 17.799], [1.616, 2.718, 18.133], [6.72, 5.896, 22.327], [3.485, 1.861, 18.373], [10.225, 2.08, 23.846], [10.316, 5.594, 20.103], [8.471, 8.484, 23.425], [4.729, 5.419, 18.141], [8.476, 4.488, 21.847], [1.475, 1.764, 22.028], [1.466, 9.736, 21.84], [8.63, 10.163, 18.187], [6.723, 9.776, 23.796], [4.806, 8.004, 18.048], [4.976, 9.737, 21.841], [10.226, 4.522, 23.804], [1.451, 9.637, 19.794], [3.221, 2.076, 23.853], [6.792, 5.218, 20.104], [10.194, 8.285, 16.711], [4.966, 4.486, 21.847], [4.97, 3.229, 23.428], [6.675, 5.912, 16.39], [6.721, 4.523, 23.798], [3.258, 6.823, 18.566], [6.699, 7.386, 17.722], [10.373, 6.497, 17.937], [3.108, 8.368, 19.87], [8.469, 7.013, 22.036], [10.223, 0.645, 22.32], [6.721, 2.082, 23.849], [1.471, 8.48, 23.424], [6.721, 0.647, 22.321], [3.223, 7.33, 23.856], [10.22, 9.774, 23.795], [8.472, 1.764, 22.033], [1.147, 10.182, 17.749], [3.304, 3.145, 19.969], [1.474, 3.229, 23.426], [1.471, 4.485, 21.845], [7.826, 10.322, 16.836], [1.05, 9.011, 16.722], [5.44, 2.714, 18.643], [1.922, 7.809, 17.355], [2.048, 7.045, 14.937], [7.114, 8.982, 16.562], [4.166, 2.65, 13.809], [1.623, 9.299, 15.38], [6.736, 0.873, 17.296], [5.977, 3.632, 14.772], [3.083, 0.471, 20.154], [7.555, 2.985, 12.76], [1.4, 6.618, 12.942], [4.362, 0.146, 18.031], [0.418, 2.319, 15.988], [8.67, 4.943, 15.176], [1.556, 4.472, 12.452], [10.07, 1.584, 18.022], [7.986, 2.537, 18.888]]}, "structure_after_r2SCAN": {"cell_angstrom": [10.5, 10.5, 29.0], "elements": "O O Si O O O O O O Si Si O Si Si Si O O O Si O O O Si O O O Si Si O O Si O O O Si O Si O O Si O O O O O Si O Si O Si Si O O Si Si Si O O O O O Si O O O O Si Si O O O O Hf Hf O Hf O O Hf O Hf O O Hf Hf O Hf O Hf O O O O O O Hf O O O O O Hf O Hf O O Hf Hf O O Hf O O O O O O O O O Hf O O O O Hf O O Hf Hf Hf O O Hf O Hf Hf O O O O O Hf O P P O O Ca O Ca O O O O Ca O O O Ca Ca Ca O", "tags": "1000010001111101010001000001111010010001110111011001110010010001001010101112121211112221212222111111221111212121222121221211221211112222222211221111111111111111111", "positions_angstrom": [[5.363, 4.468, 10.138], [2.27, 1.735, 8.334], [4.449, 5.534, 6.137], [8.019, 7.15, 5.144], [8.524, 3.012, 6.369], [0.694, 4.63, 10.384], [5.318, 6.712, 5.396], [0.569, 9.319, 8.584], [6.514, 10.289, 7.634], [2.878, 0.74, 9.529], [0.796, 7.602, 12.037], [5.815, 8.428, 9.602], [0.878, 2.158, 14.466], [1.914, 0.105, 12.315], [6.81, 8.898, 8.452], [10.161, 3.113, 14.012], [5.598, 1.404, 5.771], [8.323, 9.064, 9.079], [6.651, 0.181, 6.036], [6.735, 7.722, 7.342], [9.37, 0.597, 7.788], [3.49, 0.419, 12.706], [8.494, 4.187, 7.481], [1.124, 5.967, 8.26], [9.398, 8.479, 6.835], [2.342, 7.92, 7.113], [1.857, 1.486, 6.746], [9.625, 4.106, 10.086], [4.312, 0.94, 10.291], [4.686, 6.796, 11.421], [7.542, 1.15, 18.716], [7.057, 4.287, 8.182], [3.664, 4.479, 12.261], [2.818, 5.676, 6.043], [5.484, 4.293, 8.526], [2.297, 3.068, 14.298], [4.62, 2.615, 6.269], [8.17, 0.663, 5.6], [8.886, 5.684, 7.065], [5.803, 7.952, 11.146], [1.433, 9.063, 12.396], [7.188, 7.287, 11.611], [1.88, 10.378, 6.515], [8.548, 5.354, 13.004], [9.361, 2.982, 11.15], [1.558, 5.87, 9.767], [4.791, 5.529, 7.732], [4.227, 5.285, 10.998], [5.382, 9.336, 11.89], [1.972, 9.331, 7.748], [1.638, 6.504, 6.793], [8.788, 5.514, 10.371], [1.029, 0.947, 13.387], [8.543, 6.384, 11.77], [9.27, 1.555, 6.465], [6.573, 7.714, 5.722], [1.338, 7.251, 10.541], [0.367, 1.914, 6.188], [4.869, 4.063, 5.537], [5.901, 1.453, 12.334], [4.868, 2.918, 7.871], [9.285, 6.987, 6.183], [3.149, 9.836, 8.74], [9.686, 7.556, 11.963], [9.59, 3.572, 8.509], [6.321, 9.27, 5.25], [4.88, 0.386, 11.748], [9.541, 9.507, 8.091], [1.79, 0.661, 10.77], [3.066, 2.214, 5.949], [3.07, 5.423, 9.89], [0.346, 6.641, 5.791], [5.819, 3.916, 19.766], [9.574, 3.823, 19.632], [1.013, 7.649, 19.482], [4.112, 0.133, 22.282], [7.568, 8.073, 19.624], [9.362, 9.224, 21.804], [5.721, 9.073, 19.528], [7.611, 6.819, 23.817], [2.495, 3.58, 16.376], [4.209, 5.209, 20.211], [11.12, 2.543, 19.95], [5.812, 4.202, 16.066], [11.112, 5.38, 22.294], [4.108, 4.006, 23.767], [9.365, 2.716, 23.39], [1.271, 5.224, 15.989], [5.863, 7.967, 23.388], [9.372, 6.817, 18.506], [2.363, 6.496, 22.001], [5.861, 1.251, 21.997], [5.862, 6.498, 21.999], [4.11, 9.256, 23.75], [9.513, -0.171, 15.71], [9.612, 8.497, 19.742], [4.082, 5.004, 15.618], [4.475, 2.651, 16.629], [7.297, 0.162, 19.986], [2.572, 4.866, 18.187], [11.11, 6.818, 23.816], [4.112, 5.379, 22.294], [11.097, -0.348, 20.165], [2.28, 3.558, 19.774], [10.058, 4.427, 17.811], [2.437, 2.232, 18.114], [7.611, 5.383, 22.291], [4.328, 1.411, 18.311], [11.116, 1.566, 23.81], [11.198, 5.107, 20.1], [9.362, 7.97, 23.388], [5.659, 5.02, 18.105], [9.367, 3.975, 21.811], [2.366, 1.25, 21.992], [2.358, 9.222, 21.803], [9.506, 9.681, 18.142], [7.614, 9.262, 23.76], [5.653, 7.579, 18.019], [5.868, 9.223, 21.804], [11.117, 4.008, 23.768], [2.328, 9.152, 19.749], [4.112, 1.563, 23.817], [7.669, 4.747, 20.071], [11.058, 7.854, 16.69], [5.858, 3.972, 21.811], [5.862, 2.715, 23.392], [7.492, 5.46, 16.305], [7.613, 4.009, 23.762], [4.126, 6.37, 18.524], [7.507, 6.834, 17.753], [11.238, 6.065, 17.924], [3.975, 7.885, 19.845], [9.361, 6.499, 21.999], [11.114, 0.131, 22.284], [7.612, 1.569, 23.813], [2.362, 7.966, 23.388], [7.612, 0.133, 22.285], [4.115, 6.816, 23.82], [11.112, 9.26, 23.759], [9.364, 1.25, 21.997], [2.049, 9.716, 17.697], [4.178, 2.676, 19.91], [2.365, 2.715, 23.39], [2.362, 3.971, 21.808], [8.679, 9.798, 16.794], [1.935, 8.531, 16.676], [6.304, 2.234, 18.606], [2.783, 7.339, 17.331], [2.78, 6.587, 14.652], [7.951, 8.454, 16.603], [4.467, 2.748, 13.477], [2.507, 8.8, 15.33], [7.625, 0.394, 17.255], [6.411, 3.418, 14.446], [3.96, -0.013, 20.115], [7.955, 2.826, 12.791], [1.292, 6.436, 13.047], [5.262, -0.28, 18.001], [1.007, 2.04, 16.067], [9.449, 5.044, 15.049], [1.266, 4.21, 12.514], [10.914, 1.1, 18.079], [8.84, 2.059, 18.882]]}, "run_times": ["melt and quench of 2 cells with the learned potential PET-MAD, 64 runs (163 atoms): 2,156 to 5,299 s each on 4 vCPUs (AMD EPYC, Intel Xeon).", "r²SCAN relaxation, 128 runs (163 atoms): 114 to 1,486 s each on 16 vCPUs (AMD EPYC, Intel Xeon).", "HSE06 single point, 4 runs (163 atoms): 415 to 686 s each on 16 vCPUs (AMD EPYC, Intel Xeon)."]}